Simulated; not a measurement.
{"formula": "C12H13Cl3O", "space_group": "P2_1", "property": "spin–orbit splittings at the band edges", "method": {"name": "r²SCAN with spin–orbit coupling", "program": "dft", "known_error": "In our tests on 11 semiconductors with no atom heavier than tellurium, r²SCAN's split-off energies were typically 5% under the measured ones (in Carrier and Wei, arXiv:cond-mat/0403409), while its gaps are usually too narrow, and its spin splittings have had only one test against measurement (Sakano et al., arXiv:1205.3005)."}, "notes": ["The bands, and so the gap, were made self-consistent with spin–orbit coupling, with no atom moved.", "Coordinates of k are in the reciprocal axes of the conventional cell.", "The remaining notes are on the crystal's structure and ground state.", "In a crystal of molecules, the gap in r²SCAN+rVV10 was typically 35 to 45% narrower than by G₀W₀ in our tests."], "structure": {"cell": {"a": 9.88, "b": 6.217, "c": 10.765, "beta": 112.51}, "sites": [["C", "2a", 0.0092, 0, 0.3164], ["C", "2a", 0.1213, 0.8361, 0.3132], ["C", "2a", 0.1508, 0.4341, 0.7448], ["C", "2a", 0.2485, 0.5929, 0.7073], ["C", "2a", 0.2779, 0.9145, 0.3809], ["C", "2a", 0.2924, 0.1217, 0.0615], ["C", "2a", 0.3624, 0.2857, 0.1513], ["C", "2a", 0.3722, 0.9484, 0.0441], ["C", "2a", 0.3907, 0.7389, 0.3981], ["C", "2a", 0.4071, 0.5987, 0.7906], ["C", "2a", 0.4777, 0.4375, 0.8838], ["C", "2a", 0.4885, 0.773, 0.7737], ["H", "2a", 0.0364, 0.0459, 0.421], ["H", "2a", 0.1053, 0.6911, 0.3631], ["H", "2a", 0.1871, 0.4113, 0.8532], ["H", "2a", 0.1751, 0.1277, 0.0059], ["H", "2a", 0.2962, 0.0503, 0.325], ["H", "2a", 0.2877, 0.9747, 0.4795], ["H", "2a", 0.299, 0.4205, 0.1637], ["H", "2a", 0.3166, 0.8209, 0.9749], ["H", "2a", 0.3669, 0.5973, 0.4465], ["H", "2a", 0.3921, 0.6909, 0.3011], ["H", "2a", 0.4175, 0.3002, 0.8976], ["H", "2a", 0.4323, 0.8977, 0.7023], ["H", "2a", 0.5005, 0.7951, 0.4605], ["O", "2a", 0.1934, 0.708, 0.6093], ["Cl", "2a", 0.0215, 0.245, 0.2308], ["Cl", "2a", 0.0842, 0.7512, 0.1415], ["Cl", "2a", 0.1766, 0.1777, 0.6776]], "relaxed_in": "r²SCAN+rVV10", "starting_structure": "a measured one from the Crystallography Open Database"}, "values": {"r²SCAN_gap_without_the_coupling_eV": 3.32, "r²SCAN_gap_with_the_coupling_eV": 3.32, "valence_top_at": "Γ", "conduction_bottom_at": "zone-boundary point k = (0.5, 0, −0.5)", "valence_spin_splitting_meV": 0, "valence_spin_splitting_coefficient_α_eV_Å": "under 0.05", "conduction_spin_splitting_meV": 0, "conduction_spin_splitting_coefficient_α_eV_Å": "under 0.05"}, "ground_state": {"method": "r²SCAN+rVV10", "program": "dft", "energy_above_hull_meV_per_atom": 159, "magnetic_order": "none"}, "notes_on_the_results": {"notes": ["Without the coupling, neither edge is a threefold level that lies clear of the other bands, so no split-off energy is given.", "Spins at the valence edge: the band's two branches lie within 1 meV of each other. Near Γ they have no splitting that is linear in k, or one with a coefficient under 0.05 eV Å. The fit gives about 0.006, which is too small to be resolved here.", "Spins at the conduction edge: the band's two branches lie within 1 meV of each other. Near the zone-boundary point k = (0.5, 0, −0.5) they have no splitting that is linear in k, or one with a coefficient under 0.05 eV Å.", "The remaining notes are on the crystal's structure and ground state.", "Its volume ends 8% smaller than in the measured structure from which it began. The calculation leaves out thermal and zero-point expansion."]}, "run_times": {"this_property": ["r²SCAN single point, 2 runs (58 atoms): 8 s (16 k-points) and 44 s (72 k-points) on 16 vCPUs.", "r²SCAN single point with band energies, 2 runs (58 atoms, 16 k-points): 22 s (bands at 56 k-points) and 39 s (bands at 21 k-points) on 16 vCPUs.", "r²SCAN+SOC single point with band energies (58 atoms, 16 k-points, with a search for the band edges over many further k-points): 4.4 min on 16 vCPUs (Intel Xeon).", "Together these used 1.7 vCPU-hours."]}}